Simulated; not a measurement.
{"formula": "RbGe3NbO9", "space_group": "P-6c2", "property": "Bader charges", "method": {"name": "r²SCAN, with Bader's analysis of the density", "program": "our DFT code", "known_error": "In our tests on over 100 crystals, our DFT code's and VASP's mean charges of an element differed by 0.01 e in the median, and by about 0.3 e at most, in perchlorates, where our DFT code's match a calculation with all the electrons."}, "notes": ["A Bader charge is not an oxidation state: in a salt it's usually smaller, and in an alloy it also counts how the atoms share the space.", "Our own script averages the atoms' charges, and gives any maximum of the density on a bond between two like atoms of a non-metal or metalloid to those atoms.", "The remaining notes are on the crystal's structure and ground state.", "In a wide-gap oxide of Ti, V, Nb, Ta, Mo or W, the gap in r²SCAN is typically 0 to 15% below the measured edge of absorption, by our tests."], "values": {"mean_charges_e": {"Rb": 0.91, "Ge": 2.52, "Nb": 2.99, "O": -1.27}, "mean_basin_volumes_Å3": {"Rb": 27.7, "Ge": 7.9, "Nb": 8.8, "O": 16.9}}, "structure": {"cell": {"a": 7.072, "c": 10.218}, "sites": [["Rb", "2a", 0, 0, 0], ["Ge", "6k", 0.4539, 0.0442, 0.25], ["Nb", "2c", "1/3", "2/3", 0], ["O", "6k", 0.4031, 0.2641, 0.25], ["O", "12l", 0.1059, 0.4359, 0.1105]], "relaxed_in": "r²SCAN", "starting_structure": "a measured one from the Crystallography Open Database"}, "ground_state": {"method": "r²SCAN", "program": "our DFT code", "energy_above_hull_meV_per_atom": 10, "magnetic_order": "none"}, "notes_on_the_results": {"notes": ["The basins leave out 4% of the cell, where the density is under 0.001 electrons per bohr³."]}, "run_times": {"this_property": ["Our DFT code, r²SCAN single point with Bader charges (28 atoms, 108 k-points): 39 s on 4 vCPUs (AMD EPYC)."]}}